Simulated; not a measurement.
{"formula": "K4Au3I", "space_group": "R-3m", "property": "effective masses", "method": {"name": "r²SCAN without spin–orbit coupling or phonons, as the bare bands' conductivity masses, averaged over each edge's carriers at 300 K", "program": "The DFT code and BoltzTraP2 26.3.1", "known_error": "In our tests against HSE06 with spin–orbit coupling, r²SCAN's mean masses were 8% off for the electrons of 12 semiconductors and 13% off for the holes of nine, which were mostly too light."}, "notes": ["A carrier's mass is the harmonic mean over directions.", "The distance to the next band is the least at one k-point, among the states within 0.1 eV of the edge.", "Spin–orbit coupling on its heavy atoms can change the masses markedly.", "Coordinates of k are in the reciprocal axes of the conventional cell.", "The remaining notes are on the crystal's structure and ground state.", "In an intermetallic compound, boride, carbide or silicide of a transition metal, the gap in r²SCAN can be too wide as well as too narrow."], "structure": {"cell": {"a": 5.634, "c": 28.769}, "sites": [["K", "6c", 0, 0, 0.1188], ["K", "6c", 0, 0, 0.3729], ["Au", "3a", 0, 0, 0], ["Au", "6c", 0, 0, 0.2577], ["I", "3b", 0, 0, 0.5]], "relaxed_in": "r²SCAN", "starting_structure": "a calculated one from the Alexandria database"}, "values": {"electron_mass_mₑ": 0.42, "electron_masses_by_direction_mₑ": {"in the ab plane": 0.38, "along c": 0.56}, "electron_density_of_states_mass_mₑ": 1.1, "effective_density_of_conduction_states_at_300_K_per_cm3": 3e+19, "conduction_bottom_at": "zone-boundary point k = (0.5, 0, 0.5)", "distance_to_the_next_conduction_band_eV": 0.9, "hole_mass_mₑ": 0.37, "hole_masses_by_direction_mₑ": {"in the ab plane": 0.35, "along c": 0.44}, "hole_density_of_states_mass_mₑ": 0.35, "effective_density_of_valence_states_at_300_K_per_cm3": 5.3e+18, "valence_top_at": "zone-boundary point k = (0, 0, 1.5)", "distance_to_the_next_valence_band_eV": 1.92}, "ground_state": {"method": "r²SCAN", "program": "dft", "energy_above_hull_meV_per_atom": 52, "magnetic_order": "none"}, "run_times": {"this_property": ["r²SCAN single point with band energies (8 atoms, 32 k-points, bands at 32 k-points): 14 s on 4 vCPUs (Intel Xeon).", "r²SCAN single point with band energies, 5 runs (8 atoms, 32 k-points): from 8 s (bands at 176 k-points) to 16 s (bands at 320 k-points) on 16 vCPUs, summing to 55 s.", "BoltzTraP2, band interpolation and Boltzmann transport (8 atoms, 2 bands, 687 irreducible k-points): 21 s on 4 vCPUs (AMD EPYC).", "Together these used 17 vCPU-minutes."]}}